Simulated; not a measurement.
{"formula": "CsGeBr3", "space_group": "Pm-3m", "property": "point defect", "of": {"defect": "Ge vacancy"}, "method": {"name": "HSE06 supercell at one k-point, with the atoms held where r²SCAN+rVV10 left them after a search in PBEsol, and corrected for its size", "program": "VASP 6.6.1, with our DFT code for the band gap and the permittivities, and pydefect 0.10.1 for the correction"}, "notes": ["At a charge of 0 or above, the vacancy's holes can bond the anions around it in many ways. So further starting structures brought those anions together, or moved one towards the empty site. The most promising new structures, if any, were also relaxed in r²SCAN+rVV10, and count where it finds them clearly lower. A still lower one isn't ruled out.", "A shallow level's depth isn't the hybrid's own, since the model takes its mass and permittivity from the study in r²SCAN.", "The remaining notes are on the crystal's structure and ground state.", "A real form can lie above another if it is made at high pressure or temperature. DFT can also misrank two forms, as r²SCAN puts rutile above anatase, and hcp Co above bcc."], "caution": "Some of these results are doubtful; see the notes after them.", "structure": {"cell": {"a": 5.493}, "sites": [["Cs", "1a", 0, 0, 0], ["Ge", "1b", 0.5, 0.5, 0.5], ["Br", "3c", 0, 0.5, 0.5]], "relaxed_in": "r²SCAN+rVV10", "starting_structure": "a calculated one from the Materials Project"}, "values": {"host_band_gap_eV": 0.88, "stable_charges": [0, -1, -2], "transition_levels": [{"charges": "0/-1", "above_valence_band_eV": 0.0, "below_conduction_band_eV": 0.88, "kind": "shallow acceptor"}, {"charges": "-1/-2", "above_valence_band_eV": 0.0, "below_conduction_band_eV": 0.88, "kind": "shallow acceptor"}]}, "ground_state": {"method": "r²SCAN+rVV10", "program": "our DFT code", "energy_above_hull_meV_per_atom": 8, "magnetic_order": "none"}, "notes_on_the_results": {"notes": ["By its imaginary polar vibration the perfect crystal would distort at 0 K, and these numbers are for the undistorted form.", "Charges from +2 to −2 were calculated, in a supercell of 50 atoms whose images lie 12.3 Å apart. There, at one mean-value k-point, away from Γ, VASP relaxed 17 defect structures with PBEsol, and then, with r²SCAN+rVV10, the best at each charge that the defect held. A relaxation stops, often at its first step in the second functional, once it is predicted to gain under 4 meV more in the first or 8 meV in the second, and that gain is counted. One that runs out of steps may have up to 50 meV left. The size correction (after Kumagai and Oba) uses a static permittivity taken as over 200. In our DFT code's perturbation theory with r²SCAN a polar vibration is imaginary, at 102i cm⁻¹, so the crystal has no static permittivity of its own, and that vibration is taken as real and very soft.", "VASP then ran HSE06 on two of the defect's structures and on the perfect cell, with the atoms held. Those are the states that were stable in r²SCAN or might become so, and the hybrid hasn't tested any other charge. The valence-band top is the perfect cell's highest level, moved by r²SCAN's step from its k-point to the true top, and the gap of 0.9 eV is HSE06's by our DFT code.", "As the Fermi level rises through the gap, the defect's charge goes from 0 to −1, then −2. (0/−1) is shallow: no deeper state of its hole was found, and a hydrogen-like model with a calculated band mass of 0.082 free-electron masses binds it by under 0.01 eV. (−1/−2) is shallow: no deeper state of its hole was found, and a hydrogen-like model with a calculated band mass of 0.082 free-electron masses binds it by under 0.01 eV. No positive state was found to be stable in the gap.", "Counting from the valence-band top, the study from r²SCAN+rVV10's energies, in the same gap, has (0/−1) shallow, under 0.01 eV from the valence-band top by a hydrogen-like model; (−1/−2) shallow, under 0.01 eV from the valence-band top by a hydrogen-like model.", "At a charge of −2, its 6 nearest Br (at first 2.75 Å away) move by under 0.05 Å on average.", "In HSE06 some of the charge is in a band at a charge of −1, so that state is left out.", "These further numbers aren't settled. A state at a charge of −1 isn't counted, since some of the charge is in a band. If it is counted, then by HSE06's own states, at −1 and −2, (−1/−2) lies 0.53 eV inside the valence band. The energy of so spread a hole depends on the cell. At its one k-point, the perfect crystal's highest filled level lies 0.91 eV below the valence-band top, and the hole gains up to 0.08 eV by exchange with itself.", "The remaining notes are on the crystal's structure and ground state.", "The crystal lies 8 meV per atom above another structure of this formula, one from the Materials Project in space group R3m.", "At its size, the gap in r²SCAN+rVV10 is typically 20 to 40% too narrow, by our tests, and can be under half the real one."], "on_the_method": {"known_error": "This sort of defect wasn't checked systematically, but donors' levels deeper than 0.1 eV were 0.3 eV from measured ones on average, and anion vacancies' 0.5 eV."}}, "run_times": {"this_property": ["Our DFT code, r²SCAN single point, 2 runs (5 atoms): 6 s (54 k-points) and 6 s (256 k-points) on 4 vCPUs (AMD EPYC).", "Our DFT code, r²SCAN single point with band energies, 2 runs (5 atoms, 128 k-points): 4 s (bands at 2 k-points) and 7 s (bands at 48 k-points) on 4 vCPUs (AMD EPYC).", "Our DFT code, HSE06 single point with band energies (5 atoms, 5×5×5 k-mesh, bands at 1 k-point): 19 s on 16 vCPUs (AMD EPYC).", "Our DFT code, r²SCAN single point with band energies (5 atoms, 108 k-points, bands at 4 k-points): 6 s on 4 vCPUs (Intel Xeon).", "Our DFT code, r²SCAN DFPT Γ-point phonons, permittivity and Born charges with their ground state (5 atoms, 256 k-points, 11×11×11 k-mesh for the density and further k-points of its own for the field's response): 29 s on 16 vCPUs (AMD EPYC).", "pydefect, finite-size charge corrections, 20 runs: 1 to 3 s each on 4 vCPUs (AMD EPYC), summing to 40 s.", "Its runs, timed or not, include those on the perfect crystal, and the semilocal search for the defect's structures."]}}